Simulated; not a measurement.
{"formula": "NaEuGa4", "space_group": "P-6m2", "property": "relaxed structure and formation energy", "method": {"name": "r²SCAN", "program": "dft", "known_error": "On alloys and other crystals with few anions or none in our tests, it missed measured formation enthalpies by 0.05 eV per atom and volumes by 1.5% on average. Its competing phases and elements may have used any of our builds. Put on one zero, their energies agreed within 0.13 meV per atom in nine of ten, but about one magnetic run in fifty ended in another state."}, "notes": ["A learned potential took the relaxation's first steps, and DFT finished it. No distortion of lower symmetry was looked for, except any that an order of spins or orbitals brings, so the crystal may be unstable against one.", "The hull is built from a list of measured and predicted phases of these elements, in the same method. Most of those were relaxed by a learned potential and then loosely by DFT, which in a few left the potential's cell as it was.", "The states at the Fermi level are averaged over about 0.1 eV.", "A label such as Ga1 counts that element's sites, in the structure's order.", "r²SCAN puts Eu's filled 4f levels too high, which narrows the gap of a compound of divalent Eu or closes it, and its volume can be 5% too small. It also binds trivalent Eu too weakly, by about 0.6 eV for each Eu atom beyond its usual error, in our test against measurement.", "r²SCAN can choose the wrong magnetic order in a metal."], "structure": {"cell": {"a": 4.451, "c": 7.26}, "sites": [["Na", "1a", 0, 0, 0], ["Eu", "1b", 0, 0, 0.5], ["Ga", "2h", "1/3", "2/3", 0.1998], ["Ga", "2i", "2/3", "1/3", 0.2725]], "relaxed_in": "r²SCAN", "before_relaxation": {"source": "a calculated one from the Alexandria database", "space_group": "P-6m2", "cell": {"a": 4.526, "c": 7.232}, "sites": [["Na", "1a", 0, 0, 0], ["Eu", "1b", 0, 0, 0.5], ["Ga", "2h", "1/3", "2/3", 0.2021], ["Ga", "2i", "2/3", "1/3", 0.2751]]}}, "values": {"formation_energy_eV_per_atom": -0.429, "energy_above_hull_meV_per_atom": 12, "cohesive_energy_eV_per_atom": 2.87, "band_gap_eV": 0.0, "states_at_fermi_level_per_eV_per_atom": 0.54, "unenhanced_sommerfeld_coefficient_mJ_per_K2_per_mol_of_atoms": 1.27, "density_g_per_cm3": 6.05, "volume_Å3_per_atom": 20.76, "magnetic_order": "antiferromagnetic", "kind_of_order_is_decided_in_this_method": true, "net_moment_μB_per_formula_unit": 0.0, "dimensions_of_bonding": 3, "is_polar": false, "nearest_neighbours_Å": {"Ga–Ga": 2.62, "Na–Ga": 2.95, "Eu–Ga": 3.05}, "neighbours": {"Na": "12 Ga (6 at 2.95 and 6 at 3.24 Å) and 2 Eu at 3.63 Å", "Eu": "12 Ga (6 at 3.05 and 6 at 3.37 Å) and 2 Na at 3.63 Å", "Ga1": "4 Ga (3 at 2.62 and 1 at 2.90 Å), 3 Na at 2.95 Å and 3 Eu at 3.37 Å", "Ga2": "4 Ga (3 at 2.62 and 1 at 3.30 Å), 3 Eu at 3.05 Å and 3 Na at 3.24 Å"}, "lowest_mixture_of_other_formulas": [{"formula": "Eu3Ga8", "space_group": "Immm", "share_of_atoms": 0.611, "formation_energy_eV_per_atom": -0.585, "structure_is_from": "the Materials Project"}, {"formula": "NaGa", "space_group": "P6_3/mmc", "share_of_atoms": 0.204, "formation_energy_eV_per_atom": -0.182, "structure_is_by_analogy": true}, {"formula": "Na7Ga13", "space_group": "R-3m", "share_of_atoms": 0.185, "formation_energy_eV_per_atom": -0.23}], "energy_above_that_mixture_meV_per_atom": 8}, "notes_on_the_results": {"notes": ["The formation energy is relative to bcc Na, distorted bcc Eu (antiferromagnetic in r²SCAN) and α-Ga.", "The crystal lies 12 meV per atom above another structure of this formula, one built by analogy with a form of NaCaGa₄, in space group Imm2. That structure has a formation energy of −0.442 eV per atom and 21.0 Å³ per atom, and is listed with 6 atoms in its primitive cell. On its own mesh of k-points, that structure's gap is zero in r²SCAN.", "The relaxed crystal is itself among the listed phases, one from Alexandria."]}, "run_times": {"relaxation_and_ground_state": ["The learned potential PET-OMat, first guess at the structure, which DFT may not use (6 atoms): 13 s on 4 vCPUs (AMD EPYC).", "r²SCAN single point, 6 runs (spin-polarised): from 6 s (6 atoms, 100 k-points) to 15 s (12 atoms, 243 k-points, light settings) on 4 vCPUs (AMD EPYC), summing to 68 s.", "r²SCAN single point, 4 runs (12 atoms, spin-polarised): from 11 s (300 k-points, light settings) to 27 s (504 k-points) on 16 vCPUs (AMD EPYC), summing to 62 s.", "r²SCAN relaxation (6 atoms, 320 k-points, spin-polarised, 6 steps): 16 s on 4 vCPUs (AMD EPYC).", "r²SCAN relaxation, 3 runs (spin-polarised): from 9 s (6 atoms, 847 k-points, 6 steps) to 26 s (12 atoms, 504 k-points, 5 steps) on 16 vCPUs (AMD EPYC), summing to 46 s.", "r²SCAN single point with band energies (12 atoms, 504 k-points, bands at 176 k-points, spin-polarised): 39 s on 16 vCPUs (AMD EPYC).", "Together these used 46 vCPU-minutes."]}}